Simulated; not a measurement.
{"formula": "Sc4CoNi2Cu", "space_group": "R-3m", "property": "magnetic ordering temperature, exchange couplings and magnons", "method": {"name": "r²SCAN linear response, with a classical Monte Carlo", "program": "The DFT code and UppASD 6.0.2"}, "notes": ["The spins are turned slightly, with all the electrons free to relax, and the energy is mapped on E = −Σ J e·e over pairs of unit vectors, so a positive J favours parallel spins.", "The Curie–Weiss temperature is much rougher than an ordering temperature, and can have the wrong sign where couplings compete.", "A coupling's neighbours are the number of such pairs that an atom of its first site has, on average.", "An element's sites are numbered as they come in the structure.", "The remaining notes are on the crystal's structure and ground state.", "r²SCAN puts the magnetic metals Cr, Fe and Co too low in energy beside many of their compounds, so one that has been made can seem unstable, most of all where that element is among its competing phases.", "r²SCAN can give a metal moments that are too large, or that the real one lacks, and can choose the wrong order."], "caution": "Some of these results are doubtful; see the notes after them.", "structure": {"cell": {"a": 4.48, "c": 22.004}, "sites": [["Sc", "6c", 0, 0, 0.1229], ["Sc", "6c", 0, 0, 0.3733], ["Co", "3a", 0, 0, 0], ["Ni", "6c", 0, 0, 0.2508], ["Cu", "3b", 0, 0, 0.5]], "relaxed_in": "r²SCAN", "starting_structure": "a calculated one from the Alexandria database"}, "values": {"neel_temperature_K": 353, "mean_field_temperature_K": 384, "curie_weiss_temperature_K": -52, "model_keeps_the_order": true, "magnon_bandwidth_meV": 318, "mean_spins_with_what_they_induce_μB": {"Co": 0.74}, "chief_couplings": [{"pair": "Co–Co", "distance_Å": 4.48, "neighbours": 6, "spins": "parallel", "J_meV": 5.41}, {"pair": "Co–Co", "distance_Å": 7.76, "neighbours": 6, "spins": "parallel", "J_meV": -0.51}, {"pair": "Co–Co", "distance_Å": 7.78, "neighbours": 6, "spins": "opposed", "J_meV": -0.62}, {"pair": "Co–Co", "distance_Å": 8.97, "neighbours": 12, "spins": "half opposed", "J_meV": 1.27}, {"pair": "Co–Co", "distance_Å": 10.03, "neighbours": 12, "spins": "opposed", "J_meV": -1.85}, {"pair": "Co–Co", "distance_Å": 12.68, "neighbours": 6, "spins": "opposed", "J_meV": -6.19}, {"pair": "Co–Co", "distance_Å": 13.45, "neighbours": 6, "spins": "parallel", "J_meV": 0.81}, {"pair": "Co–Co", "distance_Å": 13.45, "neighbours": 12, "spins": "opposed", "J_meV": -0.06}]}, "ground_state": {"method": "r²SCAN", "program": "dft", "energy_above_hull_meV_per_atom": 12, "magnetic_order": "antiferromagnetic"}, "notes_on_the_results": {"notes": ["In this calculation it is a metal. The moments on Sc1 (0.12 μB), Sc2 (0.25 μB) and Ni (0.31 μB) count as induced, and not as spins. Induced moments are by Hirshfeld's partitioning.", "All of one atom's couplings add up to: Co +99.2 meV. In such a sum each counts as positive where it favours this order. The model fades them out between 12 and 24 Å, and each sum is of the faded ones, though the chief couplings are given whole. In the model, parallel spins lie 56 meV per spin above this order, with the structure held.", "In the model this order is stable against every small turn, so no spiral, canting or other order lies lower.", "Moments this small change their size as they turn, which the model leaves out, so the temperatures may be wrong by a factor of two or more.", "The magnons are from linear spin-wave theory without anisotropy, and long waves travel at 180 km/s. But the long waves depend too much on distant couplings for that to be given as a value. The higher magnons would be broadened by the electrons' spin flips. The model holds these small moments at a fixed size, so its magnons may be far off.", "The response is on a k-mesh of 432 points, with a smearing of 0.1 eV.", "A metal's distant couplings converge slowly. In our test on 142 metals of up to 16 atoms, by the force theorem, a k-mesh 1.5 times as fine, with the couplings faded out by 36 Å, changed the mean-field temperature by a median 1%. It changed those stiffnesses and magnon speeds that we would give as values by a median 3%, and one in ten by over 14%, and it reversed the order's stability against small turns in 9 of the metals."]}, "run_times": {"this_property": ["r²SCAN single point (16 atoms, 100 k-points, spin-polarised, light settings): 14 s on 4 vCPUs (AMD EPYC).", "r²SCAN single point with exchange couplings (16 atoms, 432 k-points, spin-polarised): 13 min on 16 vCPUs (Intel Xeon).", "UppASD, classical Heisenberg Monte Carlo temperature scan with the model's ground state and spin waves (2 spins and 476 couplings per cell, supercells of some thousands of spins): 6.7 min on 2 vCPUs (Intel Xeon).", "Together these used 3.6 vCPU-hours."]}}